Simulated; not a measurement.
{"formula": "Na2CeAg2S4", "space_group": "C2/m", "property": "refractive index and optical absorption", "method": {"name": "r²SCAN by independent particles, moved to HSE06's gap, without excitons, local fields, phonons or spin–orbit coupling", "program": "dft", "known_error": "In our tests on 54 crystals with direct gaps over 1.2 eV, it missed the refractive index measured below the gap by 3% on average, while Abbe numbers were about a quarter too high, and absorption near the edge was often only half the measured."}, "notes": ["The onsets share the error of HSE06's gap. In our three tests on gaps that end in an empty f level, HSE06 without spin–orbit coupling lay 0 to 1.1 eV above the measured optical gap.", "The remaining notes are on the crystal's structure and ground state.", "r²SCAN leaves the 4f electron of trivalent Ce at the Fermi level, which can make an insulator a metal. A partly filled 4f shell has several states in r²SCAN, and a calculation can end in one that is up to 0.1 eV per atom above the lowest.", "r²SCAN puts Cu's and Ag's filled d levels too high, so such a compound's gap is typically 0.6 to 1.1 eV too narrow, and can close."], "caution": "Some of these results are doubtful; see the notes after them.", "structure": {"cell": {"a": 14.973, "b": 4.053, "c": 7.541, "beta": 118.14}, "sites": [["Na", "4i", 0.1514, 0, 0.5466], ["Ag", "4i", 0.3253, 0, 0.0398], ["Ce", "2a", 0, 0, 0], ["S", "4i", 0.2088, 0, 0.2112], ["S", "4i", 0.4879, 0, 0.7404]], "relaxed_in": "r²SCAN", "starting_structure": "a calculated one from the Alexandria database"}, "values": {"refractive_index_at_long_wavelengths": 2.46, "electronic_permittivity": 6.05, "refractive_index_at_589_nm": 2.87, "refractive_index_at_589_nm_by_polarisation": {"nearly perpendicular to the ab plane": 2.52, "along b": 2.8, "at 5° from a": 3.24}, "birefringence_at_long_wavelengths": 0.32, "birefringence_at_589_nm": 0.72, "abbe_number": null, "onset_of_direct_absorption_at_1_per_μm_eV": 1.91, "onset_above_band_gap_eV": 0.36, "onset_of_direct_absorption_at_10_per_μm_eV": 2.42, "direct_absorption_at_589_nm_per_μm": 1.0, "efficiency_of_an_ideal_solar_cell_0.5_μm_thick_by_direct_absorption_percent": 17.6}, "ground_state": {"method": "r²SCAN", "program": "dft", "energy_above_hull_meV_per_atom": 31, "magnetic_order": "none"}, "notes_on_the_results": {"notes": ["Every transition is moved up by 1.07 eV, which makes the least direct gap 1.82 eV, as in HSE06. The band gap in HSE06 is 1.54 eV, and without phonons nothing is absorbed between the two.", "The transition across r²SCAN's least direct gap, at Γ, is forbidden or nearly so: its Kane energy 2|p|²/m is under 0.01 eV. The first transition at that point whose mean Kane energy is 1 eV or more lies 1.97 eV higher.", "Some polarisation reaches 1 per μm at 1.85 eV, and at 2.27 eV all of them do, a spread of 0.42 eV. The first polarisation lies along b and the last nearly perpendicular to the ab plane, 90° apart. In between, the strongest absorption falls back to 1.4 per μm, at 2.07 eV.", "Up to 9 eV, the mean ε₂, smoothed by 0.1 eV, has peaks of 5.3 at 2.8 eV, 5.7 at 5.4 eV, 6.3 at 7.7 eV and 6.1 at 8.7 eV.", "Light of 589 nm lies above the direct gap, so the index there is the real part of a complex one, which we haven't tested and which can change fast with the wavelength. The mean index rises by 0.2072 from 656 to 486 nm, for an Abbe number of 9.0, which doesn't count, since the crystal absorbs at or near those wavelengths.", "Sunlight (AM1.5G) offers 27.6 mA/cm² above the band gap of 1.54 eV, of which a film 500 nm thick on a mirror, with no reflection at its front, absorbs 15.6 by direct transitions. With only the radiative loss of a perfect absorber with that gap, a film's efficiency would be 17.6%. That is as uncertain as the absorption near the edge.", "The shift exceeds the gap that it corrects, so the strength of the absorption near the edge is uncertain. r²SCAN misplaces the f levels of Ce, so the transitions from or to them are unreliable.", "Spin–orbit coupling, which is left out, narrows the least direct gap by 0.12 eV, and may move the onsets by as much.", "The remaining notes are on the crystal's structure and ground state.", "Its Ce comes out tetravalent, with no moment, which is doubtful in a compound without N, O, F or Cl: in our tests Ce was trivalent in all 30 such compounds that had a gap and a measured structure, though most of their formulas ask for that. So the real crystal, if it exists, may have moments on Ce, and then a narrower gap or none, whatever the method's usual error."]}, "run_times": {"this_property": ["HSE06 single point with band energies (9 atoms, 80 k-points, bands at 4 k-points): 1.7 min on 16 vCPUs (Intel Xeon).", "r²SCAN single point with independent-particle optics (9 atoms, 200 k-points, 100-point k-mesh for the optics, 97 bands, k·p interpolation between the k-points): 63 s on 4 vCPUs (Intel Xeon).", "r²SCAN single point with independent-particle optics (9 atoms, 200 k-points, 1 k-point for the optics, 26 empty bands): 47 s on 4 vCPUs (Intel Xeon).", "Together these used 34 vCPU-minutes."]}}